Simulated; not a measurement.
{"property": "adsorption energy", "adsorbate": "CF2", "adsorbate_name": "difluorocarbene", "adsorbate_formula": "CF2", "surface": "bare Al(111)", "series": ["Adsorption of CF2 on the close-packed faces of bare metals, changing the metal"], "definition": "The energy of the slab with one adsorbate, less those of the relaxed clean slab and the free adsorbate, so that a negative one means binding. It has no zero-point, thermal or spin–orbit term.", "method": "Plane-wave PAW DFT, with a dipole correction and Gaussian smearing of 0.2 eV, extrapolated to none. r²SCAN+rVV10 relaxed the slabs at a cutoff of 570 eV with a shifted 2×2 mesh, and their energies are single points with a Γ-centred 3×3 mesh. rev-vdW-DF2 and vdW-DF2 each relaxed the lowest structure and its references again, with no search of its own (so a looser form may be lower in it) and with the slab scaled to its own lattice, at 510 eV (570 for vdW-DF2). The free adsorbate is in a box, at Γ with 0.01 eV of smearing. The DFT code's cutoffs are the middle of a smooth edge, and its single points have its search for lower electronic states. The slab's runs have no spin.", "slab": "The slab was cut from the bulk crystal, with 4 atomic layers. The lowest 2 are held at the bulk's places. Its cell has 64 Al, and one adsorbate on one side, which is 0.91 per nm².", "search": "The learned potential PET-MAD with D3 and another learned potential proposed poses from 208 starts and 24 further moves. DFT took a few steps in 12 trials, and went on to relax 6. The search was for the whole molecule, and didn't look for its reactions, whose products may lie much lower. Starts were put in contact, so a barrier may lie between the gas and a structure here.", "known_errors": "Against 21 measured energies of atoms, CH₃, CO and NO on late transition metals, most at a higher coverage than ours, r²SCAN+rVV10 failed our check. It missed them by 0.55 eV on average (23% of their mean), always binding too strongly, and changes between like cases by 0.14 eV (38%). The other methods' errors in the energies were 20% in rev-vdW-DF2, 8% in vdW-DF2 and 8% in RPBE. For CO and NO alone r²SCAN+rVV10's error was 51%, and it put CO on another site on 4 of 5 metals where it is measured on top. None of those adsorbates had F. Against the RPA on its own structures, on Cu, Ru, Mo and TiN, r²SCAN+rVV10 bound molecules more strongly by 0.42 eV on average (44%, in 38 cases), and atoms and radicals by 0.45 eV (12%, in 17). rev-vdW-DF2 did so by 21% and 13%. In 70 random cases, two searches that were at least as thorough as this one differed by over 0.05 eV in five (by up to 1.2 eV, or about 50%), and in a sixth only one of them found a minimum with the molecule whole. So a lower structure is missed in a few per cent or more. In 25 cases, 1.3 to 2 times the area moved the energy by 0.02 eV on average (1%), and 0.19 at most. On ten metallic faces two more held layers moved CO's and O's energies by 0.06 eV on average (2%), and by 0.13 at most.", "doubts": ["Some of these results are doubtful; see the notes after them."], "adsorption_energy_eV": {"r²SCAN+rVV10": -1.68, "rev-vdW-DF2": -1.73, "vdW-DF2": -1.6}, "agreement": "The 3 functionals agree on the sign. They span 0.13 eV, or 8% of r²SCAN+rVV10's value.", "lower_product_from_another_start": {"about": "So in r²SCAN+rVV10 the whole adsorbate is at best metastable. The barrier to this wasn't calculated and may be high, and other products may lie lower.", "binding": "It is split into CF (bonded to the surface's Al) and F (bonded to the surface's Al). Within the adsorbate 1 C–F bond opened.", "energy_from_the_same_zero_eV": {"r²SCAN+rVV10": -3.63, "rev-vdW-DF2": -3.67, "vdW-DF2": -3.97}}, "in_r²SCAN+rVV10": {"geometry": {"about": "A bond here is a distance within 0.4 Å of the sum of two covalent radii, or 0.3 Å with H.", "binding": "Its C is bonded to 2 Al of the surface.", "bonds_to_the_surface": {"adsorbate C (which had bonds to 2 F) to surface Al": {"ang": [2.08, 2.1], "bond_index_ICOBI": [0.69, 0.68]}}, "height_of_its_lowest_C_over_the_outermost_Al_ang": 1.69, "its_most_changed_bonds_free_and_adsorbed_ang": {"C–F": [[1.305, 1.391], [1.305, 1.377]]}, "angles_free_and_adsorbed_deg": {"at its bonded C": [[104.5], [104.0]]}, "largest_move_in_the_slab_but_for_H_ang": {"Al": 0.19}, "shortest_distance_to_its_periodic_images_ang": 9.44}, "parts_of_the_energy_eV": {"straining_the_slab": 0.16, "straining_the_adsorbate": 0.24, "joining_the_two_in_those_shapes": -2.08}, "rVV10's_term_within_the_whole_eV": -0.14, "bader_charges_e": {"warning": "Some basins in these runs were ill defined or lay off the nuclei, so these charges are less sure than usual.", "net_on_the_adsorbate's_atoms": -1.38, "at_its_closest_bonds_before_and_after": {"adsorbate C (which had bonds to 2 F)": [1.37, -0.01], "surface Al": [0.01, 0.77]}}, "dipole_of_the_free_adsorbate_debye": 0.68, "work_function_clean_and_covered_eV": [4.17, 4.56], "vibrations": {"about": "Harmonic and unscaled. The slab is fixed but for atoms bonded to the adsorbate (unless 6.5 or more times as heavy as their partner), so some modes are partly the slab's. The zero-point change is with all of it fixed. The adsorbed list has only modes with over 12% of their kinetic energy on the adsorbate. Modes against the surface are rough, and those under 100 cm⁻¹ aren't listed.", "free_per_cm": [1214, 1086, 669], "adsorbed_per_cm": [981, 912, 568, 435, 356, 304, 258, 218, 209, 176, 127, 100], "change_of_zero_point_energy_on_adsorption_eV": 0.04}, "structure": {"about": "In Å, from the slab's nearest atom, with z along the outward normal.", "cell_ang": [[11.281, 0.0, 0.0], [-5.641, 9.77, 0.0], [0.0, 0.0, 24.0]], "adsorbate": ["C 1.44 -0.12 1.50", "F 1.47 0.89 2.44", "F 1.43 -1.28 2.26"], "nearest_atoms_of_the_slab": ["Al 0.00 0.00 0.00", "Al 2.89 -0.02 -0.01", "Al 1.45 -2.57 -0.30", "Al 1.45 2.50 -0.27", "Al -1.36 -2.46 -0.21", "Al 4.26 -2.46 -0.21", "Al 1.45 0.75 -2.41", "Al 4.26 2.41 -0.22", "Al -1.37 2.43 -0.20", "Al 0.05 -1.63 -2.50"]}}, "as_the_other_functionals_relaxed_it": {"rev-vdW-DF2": {"lattice_longer_by_percent": 1.3, "bond_from_its_C_to_Al_ang": 2.09}, "vdW-DF2": {"lattice_longer_by_percent": 2.6, "bond_from_its_C_to_Al_ang": 2.09}}, "orbital_levels_from_the_vacuum_eV": {"about": "An empty level within 1.2 eV of the vacuum is left out.", "r²SCAN+rVV10": {"free_adsorbate": {"highest_filled": -7.59, "lowest_empty": -3.33}}}, "notes_on_the_results": {"doubts": ["In vdW-DF2 the lower product moved an atom of the slab by 1.0 Å, against 0.3 in r²SCAN+rVV10, and opened 4 bonds in all, against 1, so that value may be for another structure."]}, "runs_below": "They are those on the slab with its adsorbate, and any that ran out of memory. The references' had like inputs, and are left out with their warnings. The first steps were stopped after six on purpose, which the DFT code can call a failure.", "run_times": ["relaxations with a learned potential, and not DFT (67 atoms): 26 s on one shared H100.", "search for poses with the learned potential PET-MAD-S 1.6.0 and D3 (67 atoms): 331 s on 16 vCPUs (AMD EPYC).", "r²SCAN+rVV10 first steps from several poses in the DFT code, 4 runs (67 atoms): 75 to 260 s each on 8 vCPUs (AMD EPYC, Intel Xeon).", "r²SCAN+rVV10 relaxation, 3 runs (67 atoms): 46 to 88 s each on 8 vCPUs (AMD EPYC).", "r²SCAN+rVV10 forces at displaced structures, for vibrations, in the DFT code (67 atoms): 507 s on 8 vCPUs (AMD EPYC).", "r²SCAN+rVV10 single point, 2 runs (67 atoms): 37 to 100 s each on 8 vCPUs (AMD EPYC).", "rev-vdW-DF2 relaxation, 2 runs (67 atoms): 50 to 92 s each on 8 vCPUs (AMD EPYC, Intel Xeon).", "rev-vdW-DF2 single point, 2 runs (67 atoms): 24 to 47 s each on 8 vCPUs (AMD EPYC).", "vdW-DF2 relaxation, 2 runs (67 atoms): 56 to 74 s each on 8 vCPUs (AMD EPYC).", "vdW-DF2 single point, 2 runs (67 atoms): 33 to 35 s each on 8 vCPUs (AMD EPYC)."]}